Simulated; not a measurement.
{"material": "amorphous Fe₅₇Co₂₁Ta₁₂Cr₁₀", "nominal_atomic_percent": {"Co": 21.0, "Cr": 10.0, "Fe": 57.0, "Ta": 12.0}, "how_its_cells_were_made": "The learned potential PET-OMat-S 1.0 cooled 4 melts of about 100 atoms (starting temperature 1800 to 1900 K) at 14 to 15 K/ps, with its pressure corrected to DFT's, to 45% of their starting temperature, and then to 300 K in a few ps. VASP, in r²SCAN at one k-point, with collinear spin from a ferromagnetic start, then relaxed each glass's atoms and volume at 0 K. So fast a quench leaves more disorder than a real glass has, and the composition may really crystallise or unmix.", "cell": "Number 3 of 4. One cell's values scatter about the glass's.", "atoms_in_the_cell": {"Co": 20, "Cr": 10, "Fe": 56, "Ta": 12}, "structure": {"method": "A learned potential's quench, relaxed in r²SCAN by VASP.", "cubic_cell_side_angstrom": 10.733, "positions_angstrom": {"Co": [[3.21, 4.01, 1.29], [2.16, 8.85, 1.2], [8.32, 9.28, 2.89], [2.35, 6.13, 7.87], [0.37, 6.36, 9.07], [0.28, 8.93, 5.13], [5.75, 7.42, 7.37], [9.31, 2.63, 4.0], [2.48, 10.38, 8.02], [10.36, 3.31, 6.49], [3.98, 4.9, 4.13], [5.68, 0.95, 5.48], [6.45, 9.05, 5.98], [1.28, 2.03, 4.56], [2.74, 1.9, 2.22], [8.74, 9.26, 5.25], [9.22, 10.05, 9.26], [10.04, 0.1, 3.66], [5.14, 3.51, 2.24], [6.05, 10.2, 1.26]], "Cr": [[9.72, 8.03, 7.53], [4.16, 5.88, 6.4], [3.76, 10.42, 2.03], [1.47, 10.59, 2.92], [9.25, 5.45, 0.26], [4.95, 5.86, 0.49], [8.34, 5.29, 3.0], [2.24, 2.68, 10.19], [3.93, 9.81, 10.19], [10.27, 3.18, 9.92]], "Fe": [[0.83, 4.44, 0.79], [2.23, 4.01, 5.94], [7.88, 9.24, 0.34], [7.39, 7.38, 4.15], [5.08, 3.51, 5.93], [6.32, 5.44, 5.15], [6.71, 2.24, 0.97], [9.26, 1.8, 8.23], [0.12, 5.83, 6.61], [1.02, 4.15, 8.32], [8.24, 0.88, 2.22], [7.41, 8.63, 8.52], [0.64, 7.05, 0.61], [1.6, 10.67, 5.62], [3.84, 1.32, 9.04], [7.65, 3.33, 9.67], [2.64, 5.11, 10.06], [3.54, 0.34, 4.22], [0.54, 8.15, 2.93], [4.65, 5.95, 8.89], [3.07, 7.37, 10.37], [3.78, 2.65, 4.15], [6.86, 7.46, 1.56], [1.52, 8.14, 6.98], [5.08, 3.54, 10.01], [10.71, 10.28, 7.42], [9.33, 7.69, 10.01], [8.87, 3.28, 1.51], [5.17, 10.27, 7.8], [6.32, 4.69, 7.68], [8.89, 1.27, 10.72], [2.91, 8.69, 3.6], [7.78, 0.62, 4.52], [5.54, 1.27, 2.96], [7.89, 6.87, 6.56], [6.99, 3.13, 3.62], [5.66, 8.21, 10.05], [9.97, 1.07, 5.79], [0.34, 0.86, 9.63], [0.1, 5.68, 2.59], [7.13, 6.34, 9.5], [4.58, 8.17, 1.63], [2.1, 0.37, 0.36], [3.61, 3.75, 8.0], [1.9, 4.09, 3.24], [5.83, 2.14, 7.88], [9.25, 7.45, 1.84], [6.96, 4.67, 0.86], [9.79, 6.94, 4.58], [5.73, 5.72, 2.78], [3.66, 8.2, 8.27], [0.02, 4.44, 4.54], [8.63, 4.93, 5.43], [1.17, 1.84, 7.53], [4.69, 7.24, 4.28], [4.48, 1.49, 0.59]], "Ta": [[1.85, 6.58, 4.88], [3.5, 1.48, 6.51], [1.09, 8.92, 9.45], [7.72, 2.79, 6.28], [10.35, 9.92, 1.06], [9.03, 4.99, 8.18], [3.83, 9.13, 5.93], [5.86, 9.5, 3.66], [7.83, 0.02, 7.12], [0.29, 2.02, 1.9], [2.72, 6.37, 2.15], [6.54, 0.51, 9.72]]}}, "density": {"method": "The volume that VASP's r²SCAN gave after the learned potential's quench.", "known_error": "Against 31 measured amorphous metals it was 3% high on average, and its root-mean-square error in a change was 9%.", "g_per_cm3": 9.4}}